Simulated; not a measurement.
{"film": "amorphous In–Ga–Zn oxide (In:Ga:Zn = 1:3:6)", "defect": "an oxygen vacancy", "method": "Plane-wave PAW DFT in VASP 6.6.1, with the potentials In_d, Ga_d_GW, Zn, O and H, at 450 eV, in a periodic amorphous cell of about 72 metal atoms, made self-consistent at the one k-point (¼, ¼, ¼). Each run begins with a rough one in PBEsol, which in a charged cell gives a BRMIX warning, as it starts from neutral atoms. Every run is a single point at a structure that r²SCAN relaxed in our DFT code, in a cell that a learned potential had quenched. A defect's structure is a minimum from a search about one site. It needn't be the lowest there, nor its charge the stable one. The cell has one defect for about 100 O, and a uniform background cancels any charge. Its O are matched to the perfect film's by the least movement, which also names any vacant site, and a distance from the defect is from the nearest of that site and its H. The O K edge is the absorption of X-rays by one O's 1s electron, in the dipole approximation, as the mean of three polarisations. The cell is made self-consistent, without spin, with a whole 1s electron or half of one taken from that O and from the cell, in the meta-GGA r²SCAN or LAK. With that density held, the empty levels are found at four special k-points. A line's energy is its level, plus the cost in total energy of the whole hole in the same functional, plus one constant for each method, which puts crystalline ZnO's highest peak at 537.6 eV, the median of seven published spectra, which span 1.1 eV. Lines are Gaussians, 1 eV wide at half height, and there are no vibrations or excitations of a second electron. Everything is for 528 to 548 eV. The edge is where the cross-section first reaches 0.25 Mb, the mean energy is weighted by it, and a peak is a maximum that stands out by 3% of the highest. An initial-state shift is the depth of r²SCAN's 1s level with no hole, less the mean in the perfect cell. For that, the levels of the half of the atoms that lie furthest from the defect are aligned with the perfect cell's. The O is the hydroxyl's, or at a vacancy the one within 4 Å whose level the vacancy changes most, up or down. It's compared with the O at the same site of the perfect film. A film's spectrum would be the mean over all its O. In, Ga and Zn count as bonded to O within 2.65, 2.35 and 2.5 Å, and to H within 2.45, 2.2 and 2.25, and H to O within 1.3.", "film's_making": "The film is modelled by 8 cubic, periodic and stoichiometric cells of 154 atoms, with no surface and no hydrogen of their own. A learned potential cooled each from a melt, at 10 K/ps from 1,900 to 700 K, at no pressure. r²SCAN relaxed the cells to zero pressure, though a cube keeps a shear stress of about 1 GPa, and aged them: it put a vacancy (neutral, and +2) or a proton at each O, or a hydride beside each metal atom, relaxed, undid that and relaxed again, and kept any form that was over 0.04 eV lower with no O–O or metal–metal bond. A wider search can still find lower ones. A sputtered or ALD film isn't made so, and its structure may differ.", "known_errors": "At three sites in r²SCAN with a whole hole, a 3×3×3 mesh in place of the four k-points changed the cross-section by 1% on average, and moved the edge and peaks by at most 0.1 eV, though a faint peak can come or go. No larger cell was tried, and no second code has repeated a spectrum.", "lab_check": "Six measured peaks of crystalline β-Ga₂O₃, In₂O₃ and Mg(OH)₂ were compared with our nearest ones. On the scale that we had fixed beforehand, from the highest peaks of ZnO and MgO, r²SCAN's with a whole hole were 1.0 eV off on average, or 30% of the peaks' spacing, which misses our bar of 15%. That matched different peaks of MgO, so after seeing the spectra we set the scale here on ZnO alone. On it the miss is 0.5 eV (15%) with a whole hole in either functional, which is no fresh test. Half a hole does as well on the oxides, but gives no separate first peak in the hydroxide. The heights weren't checked, and we found no measured spectrum of a film like these or of a defect.", "series": "O K edges: oxygen vacancies in amorphous In–Ga–Zn oxide (In:Ga:Zn = 1:3:6)", "cell": {"name": "cell 7, site 91", "atoms_with_no_defect": "In7 Ga21 Zn42 O84", "side_Å": 12.59, "film's_density_g/cm³": 5.44}, "charge": "0", "metals_about_the_vacant_site_in_the_perfect_film": "Zn4", "atoms_within_4_Å_of_the_defect_or_described_below,_by_their_numbers_in_this_cell,_xyz_in_Å": "the vacant site: 0.00 0.00 0.00; Zn 63: 0.41 1.14 -1.09; Zn 67: 0.91 0.70 1.38; Zn 41: -1.82 0.38 0.25; Zn 48: 0.90 -1.83 -1.69; O 148: 2.11 -0.75 1.76; O 80: -0.24 0.71 -2.90; O 145: 2.52 -0.98 -1.36; O 77: -2.75 -0.72 -1.28; O 109: -2.49 -0.54 1.87; O 100: -0.42 2.95 -1.27; O 111: -0.79 -2.04 -2.43; O 83: -2.55 2.18 0.23; O 99: 0.19 1.01 3.25; Ga 11: -1.73 -0.40 -2.97; Zn 69: 3.24 -1.37 0.39; O 129: 2.20 2.05 -1.91; O 79: 2.33 2.28 1.59; Zn 52: 3.07 2.45 -0.21", "O": "atom 111", "is": "the most changed O within 4 Å", "neighbours_(and_how_many_O_each_metal_has)": "Zn at 1.85 Å (3 O), Ga at 1.96 Å (5 O), Zn at 1.98 Å (4 O), Zn at 2.10 Å (4 O)", "from_the_defect_Å": 3.27, "in_the_perfect_film": "Zn at 1.92 Å (4 O), Ga at 1.94 Å (5 O), Zn at 1.96 Å (4 O), Zn at 2.09 Å (4 O)", "moved_from_there_Å": 0.11, "initial-state_shift_in_r²SCAN_eV": -0.28, "of_which_the_change_from_the_perfect_film_eV": 0.22, "absorption_in_the_perfect_film": {"cross-section_in_Mb_at_every_0.5_eV_from_528_eV": {"r²SCAN, whole hole": "0.00 0.00 0.00 0.00 0.00 0.01 0.04 0.11 0.22 0.35 0.56 0.79 0.86 0.85 0.91 0.85 0.65 0.59 0.67 0.68 0.66 0.66 0.70 0.84 0.87 0.76 0.62 0.53 0.45 0.44 0.49 0.54 0.54 0.54 0.51 0.43 0.37 0.35 0.37 0.39 0.39", "r²SCAN, half a hole": "0.00 0.00 0.00 0.00 0.01 0.04 0.09 0.16 0.24 0.36 0.55 0.70 0.77 0.85 0.96 0.86 0.73 0.74 0.78 0.80 0.78 0.71 0.74 0.83 0.92 0.95 0.89 0.73 0.59 0.57 0.63 0.65 0.65 0.66 0.60 0.51 0.46 0.45 0.45 0.45 0.45", "LAK, whole hole": "0.00 0.00 0.00 0.00 0.00 0.01 0.05 0.13 0.25 0.39 0.59 0.75 0.79 0.82 0.90 0.81 0.62 0.60 0.65 0.64 0.63 0.61 0.66 0.80 0.82 0.72 0.60 0.52 0.45 0.43 0.48 0.52 0.53 0.51 0.48 0.41 0.36 0.35 0.37 0.39 0.39"}, "peaks_in_eV_(and_Mb)": {"r²SCAN, whole hole": "535.1 (0.91), 537.3 (0.68), 539.8 (0.88), 543.8 (0.54)", "r²SCAN, half a hole": "535.0 (0.96), 537.6 (0.80), 540.4 (0.95), 544.4 (0.67)", "LAK, whole hole": "535.1 (0.91), 537.1 (0.65), 539.8 (0.84), 543.7 (0.53)"}, "edge_eV": {"r²SCAN, whole hole": 532.14, "r²SCAN, half a hole": 532.07, "LAK, whole hole": 532.01}, "mean_energy_eV": {"r²SCAN, whole hole": 539.15, "r²SCAN, half a hole": 539.44, "LAK, whole hole": 539.11}}, "absorption_with_the_defect": {"cross-section_in_Mb_at_every_0.5_eV_from_528_eV": {"r²SCAN, whole hole": "0.00 0.00 0.00 0.00 0.00 0.01 0.03 0.10 0.25 0.46 0.67 0.77 0.81 0.80 0.80 0.79 0.67 0.59 0.60 0.60 0.59 0.62 0.70 0.85 0.93 0.81 0.65 0.51 0.44 0.42 0.46 0.55 0.58 0.57 0.58 0.53 0.45 0.42 0.39 0.37 0.36", "r²SCAN, half a hole": "0.00 0.00 0.00 0.00 0.01 0.02 0.07 0.15 0.30 0.50 0.62 0.70 0.80 0.83 0.85 0.83 0.75 0.71 0.71 0.69 0.67 0.68 0.73 0.83 0.93 1.00 0.89 0.71 0.58 0.53 0.60 0.66 0.66 0.69 0.70 0.62 0.57 0.51 0.47 0.44 0.44", "LAK, whole hole": "0.00 0.00 0.00 0.00 0.00 0.01 0.04 0.14 0.31 0.52 0.67 0.72 0.74 0.73 0.75 0.75 0.64 0.59 0.59 0.57 0.57 0.59 0.66 0.80 0.86 0.77 0.62 0.50 0.43 0.41 0.45 0.53 0.56 0.56 0.56 0.51 0.44 0.40 0.38 0.37 0.37"}, "peaks_in_eV_(and_Mb)": {"r²SCAN, whole hole": "534.1 (0.81), 539.9 (0.93), 544.0 (0.58)", "r²SCAN, half a hole": "535.2 (0.86), 540.4 (1.00), 544.7 (0.71)", "LAK, whole hole": "535.3 (0.77), 539.9 (0.86), 544.9 (0.57)"}, "edge_eV": {"r²SCAN, whole hole": 532.01, "r²SCAN, half a hole": 531.87, "LAK, whole hole": 531.84}, "mean_energy_eV": {"r²SCAN, whole hole": 539.28, "r²SCAN, half a hole": 539.53, "LAK, whole hole": 539.24}}, "change_from_the_perfect_film_eV": {"edge": {"r²SCAN, whole hole": -0.13, "r²SCAN, half a hole": -0.2, "LAK, whole hole": -0.17}, "mean energy": {"r²SCAN, whole hole": 0.13, "r²SCAN, half a hole": 0.09, "LAK, whole hole": 0.13}}, "run_times": ["r²SCAN ground state, with core levels and field gradients, in VASP, 2 runs (153 to 154 atoms): 504 to 561 s each on 16 vCPUs (AMD EPYC).", "r²SCAN single point with a core hole, and its absorption at that density, in VASP, 2 runs (153 to 154 atoms): 1,801 to 2,032 s each on 16 vCPUs (AMD EPYC).", "r²SCAN single point with half a core hole, and its absorption at that density, in VASP, 2 runs (153 to 154 atoms): 1,172 to 1,443 s each on 16 vCPUs (AMD EPYC, Intel Xeon).", "LAK single point with a core hole, and its absorption at that density, in VASP, 2 runs (153 to 154 atoms): 2,268 to 2,884 s each on 16 vCPUs (AMD EPYC).", "LAK ground state, with core levels and field gradients, in VASP, 2 runs (153 to 154 atoms): 695 to 756 s each on 16 vCPUs (AMD EPYC, Intel Xeon)."]}